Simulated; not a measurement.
{"material": "amorphous Sb₄₆Se₅₄", "family": "selector and phase-change alloys", "design": {"base": "Se", "second": "Sb", "second_percent": 46, "third": null, "third_percent": 0, "fourth": null, "fourth_percent": 0}, "nominal_atomic_percent": {"Sb": 46.0, "Se": 54.0}, "method": "One cell of this glass, which learned potentials quenched from the melt and DFT then relaxed. One cell's values scatter about the glass's. The melts were cooled under a load, which was chosen to bring six trial glasses near their measured densities. So fast a quench leaves more disorder than a real glass has, and the composition may really crystallise or unmix. VASP then calculated the cells in r²SCAN+rVV10 at one k-point, without spin. A cell counts as relaxed if no force is over 0.15 eV/Å. A learned potential proposes how the ions follow a strain or a field, and directions in which it slides are pinned. That can leave one cell's modulus a fifth too high. The moduli are Voigt's averages, an upper bound. Neighbours are counted within 0.4 Å of the sum of their covalent radii but not across four-membered rings, and their means are over the atoms. The mean bond length averages each kind of bond's median. The formation energy is from the elements' crystals and molecules, whose runs had their own cutoff and k-meshes, with no correction. The electrons' responses are plain r²SCAN's. The spectrum is of independent electrons on a finer mesh, with the empty bands raised by HSE06's shift. Tauc's line is fitted where α is 100,000 to 400,000 per cm. The index is at 1550 nm, from that spectrum alone. The index leaves out the defects' absorption, below the Tauc gap or under 0.25 eV in r²SCAN. A nearly gapless cell's index can be a fifth from the others'.", "check_against_measurements": {"summary": "Against measurements on chalcogenide films and glasses, this method's mean error, and its root-mean-square error in a change, were: density 3% low and 4% (32 cases, and 1 with no value); Young's modulus 14% low and 20% (32 cases); index 7% high and 11% (18 cases); dielectric constant κ 4% high and 24% (8 cases, and 2 with no value); Tauc gap 22% low and 29% (27 cases). Over amorphous materials of all sorts, they were 1% high and 2% for 50 bond lengths, and 1% high and 13% for 53 coordination numbers. Between like materials the Tauc gap did no better than predicting no change. There were too few cases to judge dielectric constant κ. No formation energy or thermal conductivity was compared.", "properties": {"density": {"bar": "met", "least_change_taken_as_resolved": "10%"}, "Young's modulus": {"bar": "missed, with an error in a change of 20%, against a bar of 13% and 44% for predicting no change", "least_change_taken_as_resolved": "22%"}, "refractive index": {"bar": "missed, with an error in a change of 11%, against a bar of 3.5% and 22% for predicting no change", "least_change_taken_as_resolved": "13%"}, "mean bond length": {"bar": "missed, with an error in a change of 2.7% among films, against a bar of 2% and 22% for predicting no change", "least_change_taken_as_resolved": "4%"}, "mean coordination number": {"bar": "missed, with an error in a change of 13% (15% among films), against a bar of 10% and 69% for predicting no change", "least_change_taken_as_resolved": "17%"}}, "failed": {"Tauc gap, between like materials": "an error in a change of 29%, against a bar of 9% and 24% for predicting no change"}}, "atoms_in_the_cell": {"Sb": 46, "Se": 54}, "density_g_per_cm3": 5.279, "youngs_modulus_gpa": 17.524, "mean_coordination": 2.54, "mean_bond_length_angstrom": 2.673, "formation_energy_ev_per_atom": -0.155, "static_dielectric_constant": 24.624, "refractive_index": 3.554, "tauc_gap_ev": 1.095, "bulk_modulus_gpa": 15.514, "shear_modulus_gpa": 6.68, "electronic_dielectric_constant": 11.381, "hse06_gap_between_levels_at_gamma_ev": 1.25, "failures": [], "structure_from_the_learned_potential": {"cubic_cell_side_angstrom": 14.517, "positions_angstrom": {"Sb": [[9.064, 10.893, 9.009], [1.176, 6.472, 4.006], [1.894, 9.264, 11.26], [11.308, 9.516, 6.186], [11.841, 13.878, 5.892], [10.572, 3.046, 5.147], [14.068, 10.065, 0.904], [11.316, 11.109, 12.584], [2.02, 12.811, 11.207], [1.373, 11.296, 2.793], [1.251, 2.544, 12.268], [7.682, 2.644, 13.502], [12.21, 2.984, 2.32], [9.546, 0.09, 7.57], [8.905, 13.954, 11.508], [2.762, 12.833, 5.1], [5.087, 7.26, 7.388], [4.287, 7.186, 11.734], [8.854, 7.146, 8.121], [4.49, 0.697, 11.556], [13.559, 4.764, 6.687], [5.924, 12.23, 3.326], [4.25, 8.677, 1.653], [1.721, 2.01, 2.238], [9.533, 13.874, 1.771], [0.795, 11.357, 6.685], [7.108, 3.5, 7.908], [4.834, 10.875, 5.65], [5.302, 0.773, 1.608], [11.781, 2.67, 12.931], [5.572, 12.408, 9.129], [8.129, 10.89, 0.336], [0.441, 7.121, 8.985], [0.549, 0.486, 8.981], [10.981, 5.679, 2.335], [8.119, 2.415, 3.736], [3.565, 0.748, 6.403], [8.242, 7.776, 2.516], [11.049, 6.843, 11.883], [3.862, 4.061, 14.019], [13.334, 14.269, 0.88], [13.403, 3.731, 10.8], [4.994, 5.209, 3.919], [0.481, 6.449, 14.379], [9.952, 2.93, 7.967], [5.125, 5.423, 9.635]], "Se": [[13.317, 7.76, 12.819], [7.677, 5.413, 10.132], [6.792, 0.194, 13.864], [10.39, 4.903, 13.437], [4.633, 11.284, 1.29], [7.213, 8.464, 0.193], [0.331, 0.008, 3.062], [13.715, 3.591, 0.098], [13.944, 7.383, 6.559], [5.487, 6.041, 13.771], [10.038, 1.91, 1.118], [2.981, 5.616, 2.205], [11.818, 12.941, 2.519], [6.407, 12.726, 6.748], [10.74, 13.586, 9.691], [10.891, 5.608, 4.978], [3.727, 10.975, 11.925], [8.217, 10.987, 2.958], [5.439, 3.096, 11.986], [2.672, 9.19, 3.729], [8.359, 5.217, 2.08], [14.379, 12.301, 14.021], [13.85, 7.149, 2.259], [10.596, 9.995, 0.293], [1.671, 8.932, 14.352], [8.946, 10.537, 11.601], [6.192, 0.401, 9.608], [14.16, 0.611, 12.151], [3.691, 2.011, 3.971], [0.122, 4.053, 4.384], [9.137, 2.037, 11.33], [13.426, 12.892, 7.814], [11.863, 5.641, 9.732], [3.537, 5.512, 6.014], [8.902, 8.721, 5.837], [1.078, 1.41, 6.614], [10.199, 11.845, 5.859], [2.643, 8.547, 8.661], [12.947, 2.05, 8.876], [7.209, 8.867, 9.137], [13.951, 10.99, 4.502], [1.148, 4.739, 8.345], [2.143, 5.758, 11.875], [7.277, 5.738, 6.463], [10.807, 13.588, 13.286], [5.713, 3.31, 1.253], [3.042, 0.569, 0.369], [2.718, 2.115, 10.072], [8.818, 14.456, 4.249], [3.016, 12.889, 8.705], [0.177, 11.138, 10.534], [5.88, 7.871, 3.754], [6.414, 2.256, 5.669], [11.226, 9.475, 8.838]]}}, "structure_relaxed_by_dft": {"cubic_cell_side_angstrom": 14.586, "positions_angstrom": {"Sb": [[8.957, 10.935, 8.994], [1.462, 6.427, 4.278], [2.196, 9.725, 11.176], [11.203, 9.58, 6.123], [11.777, 13.962, 5.85], [10.645, 3.05, 5.237], [14.209, 9.322, 1.278], [11.332, 11.114, 12.649], [1.352, 13.06, 12.576], [1.394, 11.051, 2.786], [1.166, 2.424, 12.409], [7.689, 2.652, 13.391], [12.224, 2.915, 2.29], [9.445, 0.154, 7.53], [8.939, 13.981, 11.6], [2.78, 13.025, 5.06], [5.052, 7.026, 7.268], [4.347, 7.257, 11.773], [8.814, 7.168, 8.185], [4.15, 0.422, 11.284], [13.563, 4.948, 6.718], [5.739, 12.278, 3.22], [4.48, 8.487, 1.755], [1.849, 2.206, 2.053], [9.651, 13.963, 1.643], [0.787, 11.629, 6.694], [7.134, 3.45, 8.027], [4.762, 10.934, 5.61], [5.535, 0.943, 1.769], [11.908, 2.899, 12.885], [5.6, 12.306, 9.101], [7.987, 10.984, 0.264], [0.385, 7.491, 8.901], [0.526, 0.596, 8.977], [11.134, 5.664, 2.294], [8.178, 2.509, 3.806], [3.73, 0.318, 7.01], [8.367, 7.962, 2.565], [11.074, 6.956, 11.792], [4.028, 3.896, 13.974], [13.449, 14.47, 0.977], [13.695, 4.122, 10.904], [4.826, 4.455, 4.025], [0.654, 6.474, 13.89], [9.999, 2.964, 8.018], [5.094, 5.395, 9.688]], "Se": [[13.44, 7.823, 12.564], [7.636, 5.397, 10.2], [7.041, 0.232, 14.127], [10.478, 5.024, 13.432], [4.543, 11.158, 1.261], [7.199, 8.512, 0.214], [0.47, 0.239, 3.026], [13.727, 3.511, 0.143], [13.987, 7.559, 6.462], [5.537, 6.002, 13.73], [10.103, 1.954, 1.061], [3.038, 5.517, 2.338], [11.944, 13.109, 2.566], [6.343, 12.84, 6.681], [10.596, 13.572, 9.575], [10.976, 5.62, 4.97], [4.045, 11.271, 11.831], [8.144, 11.214, 2.862], [5.389, 2.827, 11.934], [2.838, 9.125, 3.877], [8.54, 5.403, 2.045], [14.39, 12.231, 14.559], [14.079, 7.114, 2.597], [10.496, 10.2, 0.344], [1.759, 8.81, 14.382], [8.952, 10.623, 11.613], [6.314, 0.161, 9.792], [14.19, 0.4, 12.074], [3.673, 2.024, 3.944], [0.094, 4.121, 4.488], [9.178, 1.986, 11.3], [13.391, 13.071, 7.775], [11.634, 5.662, 9.673], [3.54, 5.058, 6.232], [8.792, 8.726, 5.82], [1.366, 1.469, 6.703], [10.123, 11.925, 5.817], [2.661, 8.804, 8.572], [13.094, 2.288, 9.1], [7.105, 8.864, 9.127], [14.05, 10.977, 4.565], [1.058, 5.047, 8.447], [2.183, 5.802, 11.807], [7.291, 5.646, 6.509], [11.068, 13.671, 13.158], [5.918, 3.46, 1.193], [3.348, 0.757, 0.343], [2.581, 2.236, 10.112], [8.688, 14.549, 4.038], [3.088, 13.204, 8.997], [0.269, 11.524, 10.815], [6.073, 7.953, 3.771], [6.516, 2.123, 5.759], [11.116, 9.499, 8.772]]}}, "run_times": ["melt and quench on a learned NEP in LAMMPS, and an anneal on PET-MAD-S 1.6, 6 runs (100 atoms): 689 to 873 s each on 4 vCPUs (Intel Xeon).", "r²SCAN+rVV10 relaxation in VASP, 6 runs (100 atoms): 651 to 1,660 s each on 16 vCPUs (AMD EPYC, Intel Xeon).", "r²SCAN response to a field in VASP, 4 runs (100 atoms): 1,542 to 2,703 s each on 16 vCPUs (AMD EPYC).", "r²SCAN+rVV10 force constants in VASP, 4 runs (100 atoms): 620 to 738 s each on 16 vCPUs (AMD EPYC, Intel Xeon).", "r²SCAN+rVV10 elastic constants in VASP, 6 runs (100 atoms): 554 to 1,279 s each on 16 vCPUs (AMD EPYC).", "HSE06 levels in VASP, 4 runs (100 atoms): 169 to 247 s each on 16 vCPUs (AMD EPYC, Intel Xeon).", "r²SCAN optical spectrum in VASP, 4 runs (100 atoms): 412 to 584 s each on 16 vCPUs (AMD EPYC, Intel Xeon)."]}